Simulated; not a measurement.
{"formula": "Li2AgSb", "space_group": "F-43m", "property": "surface energy and band edges", "of": {"face": "(1 1 1)", "terminations": ["Li, with Sb at 0.95 Å beneath it as cut", "Li, with Ag at 0.96 Å beneath it as cut"]}, "method": {"name": "r²SCAN on a slab", "program": "dft"}, "notes": ["The slab's two sides differ, so its energy and stress are their means, and any pair of numbers is in the order of the terminations.", "The slab is bare and stoichiometric. A learned potential (PET-OMat) chose its cut.", "The values leave out spin–orbit coupling.", "The remaining notes are on the crystal's structure and ground state.", "With spin–orbit coupling a gap in r²SCAN is usually too narrow, so it needn't be nearer the real one than the gap without."], "caution": "Some of these results are doubtful; see the notes after them.", "values": {"mean_surface_energy_J_per_m2": null, "ionisation_energy_eV": null, "electron_affinity_eV": null}, "structure": {"cell": {"a": 6.615}, "sites": [["Li", "4a", 0, 0, 0], ["Li", "4c", 0.25, 0.25, 0.25], ["Ag", "4b", 0.5, 0.5, 0.5], ["Sb", "4d", 0.75, 0.75, 0.75]], "relaxed_in": "r²SCAN", "starting_structure": "a measured one from the Crystallography Open Database", "slab": {"atoms": 24, "thickness_A": 22.9, "surface_cell": {"a": 4.68, "b": 4.68, "gamma": 120.0}}}, "ground_state": {"method": "r²SCAN", "program": "dft", "energy_above_hull_meV_per_atom": 0, "magnetic_order": "none"}, "notes_on_the_results": {"notes": ["As cut, the slab seems to have an electric field inside, from a polar cut or from charge that passes between its sides, and it wasn't relaxed. Another termination of this face needn't have one. Such a field tilts a slab's levels, and makes its energy depend on its thickness. So its figures are unreliable, and none is given as a value.", "The cut breaks 5.3 Ag–Sb (2.86 Å) and 5.3 Li–Sb (2.86 Å) bonds per nm², besides 21.1 Li–Ag (2.86 to 3.31 Å), 15.8 Li–Li (2.86 Å) and 15.8 Li–Sb (3.31 Å) contacts, for the two new faces together.", "The remaining notes are on the crystal's structure and ground state.", "Learned potentials relaxed some other structures of this formula and put them higher, and DFT didn't calculate them, so one may still be lower.", "Without spin–orbit coupling, a narrow gap in r²SCAN of a compound of Sb, Te, Hg or Tl can be too wide as well as too narrow."], "on_the_method": {"known_error": "None applies, since it gives no value."}}, "run_times": {"this_property": ["The learned potential PET-OMat, first guess at the structure, which DFT may not use (4 atoms): 6 s on 4 vCPUs (AMD EPYC).", "The learned potential PET-OMat, screening and relaxations of candidate slabs, 3 runs (at most 128 atoms): from 31 s (1 face) to 2.3 min (8 faces) on 16 vCPUs (AMD EPYC), summing to 3.8 min.", "r²SCAN relaxation in a fixed cell, 6 runs (cell with vacuum): from 25 s (28 atoms, 20 k-points, 4 steps) to 3.3 min (88 atoms, 9 k-points, 5 steps) on 16 vCPUs (Intel Xeon), summing to 7.5 min.", "r²SCAN single point, 9 runs: from 11 s (4 atoms, 324 k-points) to 73 s (28 atoms, 30 k-points, cell with vacuum) on 4 vCPUs (Intel Xeon), summing to 4.9 min.", "r²SCAN single point, 16 runs: from 22 s (24 atoms, 144 k-points, cell with vacuum) to 6.9 min (88 atoms, 36 k-points, cell with vacuum) on 16 vCPUs (Intel Xeon), summing to 22 min.", "r²SCAN single point with band energies, 3 runs (cell with vacuum): from 80 s (40 atoms, 30 k-points, bands at 22 k-points) to 2.7 min (48 atoms, 24 k-points, bands at 22 k-points) on 16 vCPUs, summing to 6.0 min.", "r²SCAN single point with band energies (4 atoms, 6×6×6 k-mesh, bands at 1 k-point): 6 s on 4 vCPUs (Intel Xeon).", "HSE06 single point with band energies (4 atoms, 6×6×6 k-mesh, bands at 1 k-point): 11 s on 16 vCPUs (AMD EPYC).", "HSE06 single point, 2 runs (cell with vacuum): 45 s (28 atoms, 12 k-points) and 3.9 min (56 atoms, 4 k-points) on 16 vCPUs (Intel Xeon).", "Together these used 12 vCPU-hours.", "These runs were for 5 cuts of its faces together."]}}